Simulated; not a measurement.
{"formula": "Ca4NiAu", "space_group": "C2/c", "property": "relaxed structure and formation energy", "method": {"name": "r²SCAN", "program": "dft", "known_error": "On magnetic metals in our tests, it missed measured formation enthalpies by 0.08 eV per atom and volumes by 2% on average. Its competing phases and elements may have used any of our builds. Put on one zero, their energies agreed within 0.13 meV per atom in nine of ten, but about one magnetic run in fifty ended in another state."}, "notes": ["A learned potential took the relaxation's first steps, and DFT finished it. No distortion of lower symmetry was looked for, except any that an order of spins or orbitals brings, so the crystal may be unstable against one.", "The values with spin–orbit coupling rest on a further run, with no atom moved and the spins started along c. All the others leave it out.", "The hull is built from a list of measured and predicted phases of these elements, in the same method. Most of those were relaxed by a learned potential and then loosely by DFT, which in a few left the potential's cell as it was.", "In our tests the cohesive energies of 22 transition metals missed by 0.4 eV per atom on average, and a compound carries its elements' errors in proportion.", "The states at the Fermi level are averaged over about 0.1 eV.", "A label such as Ca1 counts that element's sites, in the structure's order.", "The formation energy is relative to fcc Ca, ferromagnetic fcc Ni and fcc Au.", "Our list of phases has no other structure of this formula, so none was compared."], "caution": "Some of these results are doubtful; see the notes after them.", "values": {"formation_energy_eV_per_atom": -0.313, "energy_above_hull_meV_per_atom": 64, "cohesive_energy_eV_per_atom": 3.05, "band_gap_eV": 0.0, "states_at_fermi_level_per_eV_per_atom": 0.56, "unenhanced_sommerfeld_coefficient_mJ_per_K2_per_mol_of_atoms": 1.31, "density_g_per_cm3": 4.04, "volume_Å3_per_atom": 28.46, "magnetic_order": "antiferromagnetic", "kind_of_order_is_decided_in_this_method": false, "net_moment_μB_per_formula_unit": 0.0, "formation_energy_with_spin_orbit_eV_per_atom": -0.32, "band_gap_with_spin_orbit_eV": 0.0, "states_at_fermi_level_with_spin_orbit_per_eV_per_atom": 0.58, "dimensions_of_bonding": 3, "is_polar": false, "nearest_neighbours_Å": {"Ca–Ni": 2.88, "Ca–Au": 3.02}, "neighbours": {"Ca1": "2 Ni at 3.05 and 3.08 Å, 2 Au at 3.10 and 3.16 Å and 8 Ca at 3.46 to 3.89 Å", "Ca2": "2 Ni at 2.88 and 2.94 Å, 2 Au at 3.02 and 3.19 Å and 9 Ca at 3.46 to 3.89 Å", "Ni": "8 Ca at 2.88 to 3.08 Å and 2 Ni at 3.26 Å", "Au": "8 Ca at 3.02 to 3.19 Å"}, "lowest_mixture_of_other_formulas": [{"formula": "Ca5Au2", "space_group": "C2/c", "share_of_atoms": 0.583, "formation_energy_eV_per_atom": -0.573, "structure_is_from": "the Materials Project"}, {"formula": "Ca3Ni2", "space_group": "C2/m", "share_of_atoms": 0.417, "formation_energy_eV_per_atom": -0.102, "structure_is_from": "our own calculations"}], "energy_above_that_mixture_meV_per_atom": 64}, "structure": {"cell": {"a": 9.285, "b": 13.572, "c": 6.525, "beta": 123.82}, "sites": [["Ca", "8f", 0.1236, 0.1775, 0.0949], ["Ca", "8f", 0.2049, 0.4417, 0.2728], ["Ni", "4e", 0, 0.0024, 0.25], ["Au", "4e", 0, 0.6347, 0.25]], "relaxed_in": "r²SCAN", "before_relaxation": {"source": "a calculated one from the Alexandria database", "space_group": "C2/c", "cell": {"a": 9.335, "b": 13.631, "c": 6.573, "beta": 123.78}, "sites": [["Ca", "8f", 0.1222, 0.1763, 0.0932], ["Ca", "8f", 0.206, 0.4412, 0.2742], ["Ni", "4e", 0, 0.0026, 0.25], ["Au", "4e", 0, 0.6354, 0.25]]}}, "notes_on_the_results": {"notes": ["The magnetic order is undecided, since the lowest states are too close to rank with confidence. DFT often gives a metal weak moments that the real one lacks, so this one's may not be real."]}, "run_times": {"relaxation_and_ground_state": ["The learned potential PET-OMat, first guess at the structure, which DFT may not use (12 atoms): 11 s on 4 vCPUs (AMD EPYC).", "r²SCAN single point, 2 runs (12 atoms): 12 s (90 k-points, light settings) and 25 s (36 k-points, spin-polarised) on 4 vCPUs (AMD EPYC).", "r²SCAN single point, 14 runs: from 14 s (12 atoms, 90 k-points, spin-polarised, light settings) to 2.0 min (24 atoms, 144 k-points, spin-polarised) on 16 vCPUs (AMD EPYC), summing to 13 min.", "r²SCAN relaxation, 2 runs (12 atoms, 120 k-points, 4 steps): 13 s and 32 s (spin-polarised) on 16 vCPUs (AMD EPYC).", "r²SCAN single point with band energies (24 atoms, 144 k-points, bands at 192 k-points, spin-polarised): 3.2 min on 16 vCPUs (AMD EPYC).", "r²SCAN single point with density of states (24 atoms, 32 k-points, 256-point k-mesh for the density of states, spin-polarised): 75 s on 16 vCPUs (AMD EPYC).", "r²SCAN+SOC single point with density of states (24 atoms, 32 k-points, 256-point k-mesh for the density of states): 7.0 min on 16 vCPUs (AMD EPYC).", "Together these used 6.7 vCPU-hours."]}}